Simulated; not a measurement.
{"property": "core-level binding energies and their shifts (XPS)", "surface": "hydroxylated monoclinic HfO₂(-111), with 2.3 terminal OH and 2.3 bridging OH per nm²", "species": "BCl3 (boron trichloride), adsorbed whole. 2 of its Cl are each bonded to 1 Hf of the surface; its B is bonded to 1 O of the surface. It accepts 1 hydrogen bond. Within the slab 1 O–H bond opened and 1 O–H bond formed.", "structure_from": "r²SCAN+rVV10 in our DFT code relaxed it, after a search with a learned potential. It's the lowest structure found in which the adsorbate stays whole, and its reactions, which may lead lower, weren't searched for. In that functional it lies at -2.38 eV from the clean slab and the free adsorbate.", "series": ["Core levels after adsorption of chlorinating gases on hydroxylated monoclinic HfO₂(-111), with 2.3 terminal OH and 2.3 bridging OH per nm², changing the gas", "Core levels after adsorption of compounds of B on hydroxylated monoclinic HfO₂(-111), with 2.3 terminal OH and 2.3 bridging OH per nm², changing the ligands", "Core levels after adsorption of the compounds MCl3 on hydroxylated monoclinic HfO₂(-111), with 2.3 terminal OH and 2.3 bridging OH per nm², changing the central atom M", "Core levels after adsorption of BCl3 on hydroxylated crystalline oxides, changing the oxide", "Core levels after adsorption of BCl3 on hydroxylated HfO₂, changing its form and face", "Core levels after adsorption of BCl3 on the metals, nitrides and oxides that meet in selective deposition, changing the surface", "Core levels after adsorption of BCl3 on monoclinic HfO₂(-111), changing how the surface is ended"], "slab": "The slab was cut from the bulk crystal, with 3 trilayers, of which the lowest is held. Water was split on it, at places that were sought with the learned potential PET-MAD and ranked in r²SCAN+rVV10. Its back has the same ending, which is held too. Here its cell has 12 H, 78 O, 36 Hf, B and 3 Cl in all, on 1.31 nm², which makes 0.76 of the added species per nm². A terminal OH can lean over to bridge two Hf at almost no change of energy, so an adsorbate can move it. On the like face of ZrO₂ every OH is bridging.", "definition": "A binding energy is the energy that takes one electron out of that atom's core shell, with the other electrons relaxed and the nuclei held, as in the main line of an X-ray photoelectron spectrum (XPS). It counts from the clean face's vacuum level, with the substrate's own lines held where they are on the clean face, as spectra are aligned in practice. A measured spectrum counts from the sample's Fermi level, and so lies several eV lower, so it's the distances between the lines here, the substrate's included, that compare with one. A shift is this line less the other, so that a positive one is a higher binding energy. Its initial-state part is the change in the depth of the shell's Kohn–Sham level without a hole, and its final-state part is the rest, which is negative where the hole is better screened. Satellites, multiplets and vibrations are left out.", "method": "Plane-wave PAW DFT in VASP 6.6.1, in r²SCAN, HSE06 and PBEsol, all on that one structure, with a cutoff of 450 eV, real-space projectors, Gaussian smearing of 0.05 eV, the Γ point, and the Coulomb kernel cut off across the vacuum. The PAW files are H, O, Hf_sv_GW, B and Cl_GW. Each energy is the difference of two self-consistent total energies, with and without the hole (ΔSCF). The hole is spherical and has no spin, and the rest of the core is frozen. The runs have no spin. The electron leaves the slab. Our own classical correction turns the thin slab, with a hole in every cell, into a thick solid with one hole. It treats the hole as a charge in a layered dielectric (after Komsa and Pasquarello, Phys. Rev. Lett. 110, 095505, 2013), whose permittivity is the slab's own answer to a field in r²SCAN. With a hole the bands' fillings are held, with few or no empty bands, so VASP's warnings of too few bands and of their order are expected. The energy is minimised until a step gains under 3 meV, or for at most 16 steps (twice, if those still gain over 30), in PBEsol from the ground state's orbitals, and then in each other functional from the last one's. That aims at the state which grows out of the ground state, though where the hole pulls an empty level down, electrons can drift into it. Charges are Bader's, from critic2, and count the hole's own. They're only a rough guide to a shift, since a hole makes its atom's basin swell, and the border between two atoms of one element moves easily. So a species' gain of Bader electrons overstates what the hole draws from the slab, most of all where its atom is bonded to the surface. A bond here is a distance within about 0.4 Å of the sum of two covalent radii.", "scale": "The calculation gives only differences, so each functional is made to match one measured line of each element, which no shift depends on: B 1s at 199.98 eV in BCl3 gas (as given by Beach, 1985); Cl 2p3/2 at 207.39 eV in HCl gas (as given by Beach, 1985); Hf 4f7/2 at 14.2 eV from the Fermi level in hafnium (as given by the X-Ray Data Booklet), with HSE06 made to match r²SCAN on HfCl4 gas instead; O 1s at 539.9 eV in H2O gas (as given by Ozaki et al., 2016). ", "known_errors": "Our lab check was on OH, water and small molecules on oxides, half of them on TiO₂. r²SCAN missed 14 measured shifts between two lines of one element in one sample by 0.30 eV on average, or 11% of their mean size (HSE06 by 0.31 eV and PBEsol by 0.29 eV), and by 1.1 at most, and had the right sign in 14 of the 14 of 0.2 eV or more. It missed 4 distances between lines of unlike elements by 0.34 eV on average, or 0.16% (HSE06 by 0.26 eV and PBEsol by 0.53 eV), and by 0.5 at most. That met our own marks. It had no case like this one, with such a species on this sort of substrate, so these values' errors may be larger. A transition metal's own line in a compound is less sure: r²SCAN missed 6 measured shifts of Ti, Cr, Fe and Co between gases by 0.45 eV on average, or 18% (HSE06 by 0.30 eV). The scale of Hf is set in a metallic crystal, and carries over to other materials less well. On such scales r²SCAN's binding energies of gases were off from measurements by -0.1 to +0.1 eV for Sn, -1.2 to -0.3 eV for Ti, -1.1 to -0.3 eV for Cr, +0.3 to +0.4 eV for Fe and +0.2 to +0.9 eV for Co (at most 0.3%), and no other element was tested. A distance between such a line and another element's has that error too, and shifts between like compounds should be surer. On the molecules by which we chose the PAW files, r²SCAN's shifts differed on average from those of all-electron PySCF, whose whole core relaxes, by 0.10 eV for B (3%; 5 molecules; 0.12 eV in the final-state part alone), 0.09 eV for Cl (3%; 7 molecules; 0.03 eV in the final-state part alone), 0.04 eV for Hf (2%; 3 molecules; 0.25 eV in the final-state part alone) and 0.03 eV for O (2%; 8 molecules; 0.05 eV in the final-state part alone). In tests on a few insulators and semiconductors, a line moved by 0.03 eV on average and 0.16 at most with the holes twice as far apart, at the same coverage (21 holes, in PBEsol); by 0.03 eV on average and 0.10 at most with a thicker slab (9 holes, in PBEsol); by 0.01 eV on average and 0.08 at most with a finer k-mesh (15 holes, in PBEsol); by 0.03 eV on average and 0.13 at most with a cutoff of 600 eV and exact projectors (9 holes, in r²SCAN). Between our thin slabs of one compound, the distance of the substrate's own lines from each other varies by up to about 0.4 eV (0.7 in SrTiO₃). No shift of a surface species from a free molecule was checked against measurements, and such a one also has the error of the face's vacuum level. The lines are for this coverage, and include the field of the species in the other cells. In three PBEsol tests outside metals, a quarter of the coverage moved a line by 0.14 to 0.37 eV, or 14 to 27% of the species' change to the vacuum level. A line also depends on its structure: bonds 0.02 Å shorter moved one molecule's Hf 4f by 0.22 eV.", "substrate": {"about": "Its own lines are of a hole on one atom near the clean slab's middle, which is only 5 Å under its outermost atoms, moved by their initial-state shifts to the mean of that element's atoms there.", "binding_energy_eV": {"Hf 4f7/2": {"r²SCAN": 21.33, "HSE06": 21.31, "PBEsol": 20.97}, "O 1s": {"r²SCAN": 535.2, "HSE06": 535.2, "PBEsol": 535.35}}, "standard_deviation_of_those_atoms'_levels_in_r²SCAN_eV": {"Hf": 0.05, "O": 0.21}, "electronic_permittivity_in_the_slab's_middle_in_r²SCAN": 4.5, "change_of_the_vacuum_level_from_the_clean_face's_in_r²SCAN_eV": 0.44}, "lines": [{"line": "B 1s", "atom": "B1", "which_is": "B in BCl3, bonded to 3 Cl, and to O of the surface", "atoms_like_it_with_itself": 1, "bond_lengths_ang": {"Cl": [1.83, 1.89, 2.04], "surface O": [1.38]}, "height_over_the_clean_face's_outermost_heavy_atom_ang": 0.6, "binding_energy_eV": {"r²SCAN": 197.87, "HSE06": 197.84, "PBEsol": 197.86}, "shifts": [{"from": "free BCl3's B bonded to 3 Cl", "eV": {"r²SCAN": -2.11, "HSE06": -2.14, "PBEsol": -2.12}, "initial-state_part_in_r²SCAN_eV": -0.75, "final-state_part_in_r²SCAN_eV": -1.36}], "in_r²SCAN": {"bader_charge_without_and_with_the_hole_e": [2.12, 1.09], "species'_gain_of_bader_electrons_with_the_hole": 0.48, "correction_for_the_hole's_images_already_included_eV": 2.63}}, {"line": "Cl 2p3/2", "atom": "Cl2", "which_is": "Cl in BCl3, bonded to B, and to Hf of the surface", "atoms_like_it_with_itself": 2, "bond_lengths_ang": {"B": [1.89], "surface Hf": [3.06]}, "height_over_the_clean_face's_outermost_heavy_atom_ang": 0.9, "binding_energy_eV": {"r²SCAN": 204.14, "HSE06": 204.13, "PBEsol": 204.14}, "shifts": [{"from": "free BCl3's Cl bonded to B", "eV": {"r²SCAN": -2.74, "HSE06": -2.76, "PBEsol": -2.73}, "initial-state_part_in_r²SCAN_eV": -1.16, "final-state_part_in_r²SCAN_eV": -1.58}], "in_r²SCAN": {"bader_charge_without_and_with_the_hole_e": [-0.71, 0.02], "species'_gain_of_bader_electrons_with_the_hole": 0.17, "range_of_the_like_atoms'_initial-state_shifts_from_this_one_eV": [0.0, 0.3], "correction_for_the_hole's_images_already_included_eV": 2.63}}, {"line": "Cl 2p3/2", "atom": "Cl3", "which_is": "Cl in BCl3, bonded to B", "atoms_like_it_with_itself": 1, "bond_lengths_ang": {"B": [1.83]}, "hydrogen_bonds": ["accepted from O, 2.59 Å from the H"], "height_over_the_clean_face's_outermost_heavy_atom_ang": 2.0, "binding_energy_eV": {"r²SCAN": 204.32, "HSE06": 204.33, "PBEsol": 204.33}, "shifts": [{"from": "free BCl3's Cl bonded to B", "eV": {"r²SCAN": -2.55, "HSE06": -2.57, "PBEsol": -2.54}, "initial-state_part_in_r²SCAN_eV": -1.27, "final-state_part_in_r²SCAN_eV": -1.28}], "in_r²SCAN": {"bader_charge_without_and_with_the_hole_e": [-0.72, 0.04], "species'_gain_of_bader_electrons_with_the_hole": 0.15, "correction_for_the_hole's_images_already_included_eV": 2.78}}, {"line": "Hf 4f7/2", "atom": "Hf4", "which_is": "surface Hf bonded to 6 O, and to Cl of the species", "atoms_like_it_with_itself": 2, "bond_lengths_ang": {"O": [2.01, 2.09, 2.1, 2.13, 2.15, 2.27], "species Cl": [3.06]}, "height_over_the_clean_face's_outermost_heavy_atom_ang": -1.9, "binding_energy_eV": {"r²SCAN": 21.4, "HSE06": 21.4, "PBEsol": 21.04}, "shifts": [{"from": "the substrate's own line", "eV": {"r²SCAN": 0.07, "HSE06": 0.09, "PBEsol": 0.07}, "initial-state_part_in_r²SCAN_eV": 0.03, "final-state_part_in_r²SCAN_eV": 0.04}], "in_r²SCAN": {"bader_charge_without_and_with_the_hole_e": [2.63, 2.76], "range_of_the_like_atoms'_initial-state_shifts_from_this_one_eV": [0.0, 0.09], "correction_for_the_hole's_images_already_included_eV": 2.29}}, {"line": "O 1s", "atom": "O5", "which_is": "surface O bonded to 2 Hf, and to B of the species", "atoms_like_it_with_itself": 1, "bond_lengths_ang": {"Hf": [2.13, 2.22], "species B": [1.38]}, "height_over_the_clean_face's_outermost_heavy_atom_ang": -0.6, "binding_energy_eV": {"r²SCAN": 536.22, "HSE06": 536.2, "PBEsol": 536.3}, "shifts": [{"from": "the substrate's own line", "eV": {"r²SCAN": 1.02, "HSE06": 1.01, "PBEsol": 0.95}, "initial-state_part_in_r²SCAN_eV": 0.33, "final-state_part_in_r²SCAN_eV": 0.69}], "in_r²SCAN": {"bader_charge_without_and_with_the_hole_e": [-1.5, -0.89], "correction_for_the_hole's_images_already_included_eV": 2.48}}, {"line": "O 1s", "atom": "O6", "which_is": "surface O bonded to 2 H and Hf", "atoms_like_it_with_itself": 1, "bond_lengths_ang": {"H": [0.97, 0.97], "Hf": [2.27]}, "hydrogen_bonds": ["donated to Cl, 2.59 Å from the H"], "height_over_the_clean_face's_outermost_heavy_atom_ang": 0.2, "binding_energy_eV": {"r²SCAN": 539.38, "HSE06": 539.4, "PBEsol": 539.21}, "shifts": [{"from": "the substrate's own line", "eV": {"r²SCAN": 4.18, "HSE06": 4.2, "PBEsol": 3.87}, "initial-state_part_in_r²SCAN_eV": 2.16, "final-state_part_in_r²SCAN_eV": 2.02}], "in_r²SCAN": {"bader_charge_without_and_with_the_hole_e": [-1.3, null], "correction_for_the_hole's_images_already_included_eV": 2.53}}], "agreement_of_the_functionals": {"shifts_whose_sign_they_agree_on": 5, "shifts_whose_sign_they_disagree_on": 0, "other_shifts_within_0.1_eV_of_zero_in_one_or_more": 1, "their_mean_span": "0.09 eV, or 4% of the shifts' mean size"}, "clean_face's_top_atoms'_binding_energies_in_r²SCAN_eV": ["O bonded to H and Hf, 0.0 Å deep: 535.96", "Hf bonded to 7 O, 1.9 Å deep: 21.28", "Hf bonded to 7 O, 2.2 Å deep: 21.59", "O bonded to H and 2 Hf, 0.6 Å deep: 536.22", "O bonded to 3 Hf, 1.3 Å deep: 534.75", "O bonded to 3 Hf, 1.2 Å deep: 535.15", "Hf bonded to 6 O, 1.9 Å deep: 21.52", "O bonded to 4 Hf, 2.8 Å deep: 535.51", "O bonded to 3 Hf, 2.0 Å deep: 534.75", "O bonded to 3 Hf, 1.7 Å deep: 535.11", "O bonded to 3 Hf, 3.2 Å deep: 535.19"], "structure": {"about": "In Å, with z along the outward normal. The atoms with lines are numbered, and the rest of the species and the slab's nearest atoms follow.", "cell_ang": [[11.87, 0.0, 0.0], [-4.945, 11.033, 0.0], [0.0, 0.0, 23.0]], "atoms": ["B1 0.00 0.00 0.00", "Cl2 -0.76 -1.72 0.25", "Cl3 1.24 0.32 1.31", "Hf4 -1.74 -2.54 -2.53", "O5 0.40 0.36 -1.27", "O6 1.88 3.10 -0.45", "Cl -1.53 1.31 0.33", "H 1.22 2.50 -0.09", "H 2.74 2.84 -0.08", "O -1.71 -2.79 -4.52", "O 0.29 -2.02 -2.58", "O -2.18 -0.52 -2.18", "Hf 1.52 -0.42 -2.90", "O -2.97 -4.12 -1.80", "O -0.63 -4.38 -2.63", "Hf -1.27 1.42 -2.28", "O -3.84 -2.13 -3.30", "Hf 2.04 3.54 -2.67", "O -0.17 0.58 -3.79", "O 4.02 3.17 -1.93", "O 0.08 2.99 -2.41", "H -3.69 -0.74 -0.10", "O 3.30 -0.43 -1.81", "O -2.33 3.33 -1.86", "O -5.96 -5.67 -2.38", "O 2.47 1.58 -3.28", "Hf 1.36 -3.84 -2.60", "Hf -3.46 -1.97 -5.38", "Hf -4.75 -4.07 -2.87", "Hf -1.88 -5.95 -2.33", "O 1.08 -4.44 -0.68"]}, "run_times": ["the ground state of a slab in VASP, in PBEsol and then r²SCAN and then HSE06, with its answer to a field (130 atoms): 3,106 s on 16 vCPUs (AMD EPYC).", "a core hole of a slab in VASP, in PBEsol and then r²SCAN and then HSE06, 6 runs (130 atoms): 1,650 to 2,788 s each on 16 vCPUs (AMD EPYC, Intel Xeon)."]}